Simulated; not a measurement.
{"formula": "CsI", "space_group": "Pm-3m", "property": "the electronic permittivity and Born charges in a chosen functional, on the same structure", "method": {"name": "the electrons' response, starting from the crystal as relaxed in r²SCAN+rVV10", "program": "our DFT code", "settings": {"functional": "pbesol"}, "run_in": "PBEsol", "as_run": ["Our DFT code calculated the response to a field by perturbation theory in PBEsol, on the structure from r²SCAN+rVV10."], "by_quantity": ["birefringence: PBEsol, on the structure from r²SCAN+rVV10, of the electrons alone, at long wavelengths; in size", "electronic permittivity: PBEsol, on the structure from r²SCAN+rVV10", "refractive index: PBEsol, on the structure from r²SCAN+rVV10, of the electrons alone, at long wavelengths"], "in_general": "Perturbation theory in the chosen functional, with no U, gives the electrons' response to a uniform field, with local fields and exchange and correlation. The structure and magnetic order stay the ground state's, so a difference between functionals is the electrons' alone. Against about 20 crystals' measurements, the mean permittivity in PBEsol was typically 10% high, in r²SCAN 4% high and in HSE06 2% off, more at narrow gaps. Our DFT code, or in a repeat VASP, gives the permittivity and the Born charges, and our own scripts impose the crystal's symmetry and the charges' sum rule, and take square roots for the indices."}, "notes": ["Our DFT code calculated the response to a field by perturbation theory in PBEsol, on the structure from r²SCAN+rVV10."], "structure": {"cell": {"a": 4.537}, "sites": [["Cs", "1a", 0, 0, 0], ["I", "1b", 0.5, 0.5, 0.5]], "relaxed_in": "r²SCAN+rVV10", "starting_structure": "a measured one from the Crystallography Open Database"}, "values": {"electronic_permittivity_in_PBEsol": 3.45, "refractive_index_in_PBEsol": 1.857, "birefringence_in_PBEsol": 0}, "notes_on_the_results": {"notes": ["Electronic permittivity ε∞, with the ions held: 3.45. Well below the gap and above the vibrations, the mean gives a refractive index of 1.857.", "Born charges in e, as means over directions: Cs +1.32, I −1.32."]}, "run_times": {"this_calculation": ["Our DFT code, PBEsol single point (2 atoms, 5×5×5 k-mesh): 1 s on 4 vCPUs (Intel Xeon).", "Our DFT code, PBEsol DFPT permittivity and Born charges with their ground state (2 atoms, 5×5×5 k-mesh, 6×6×6 k-mesh for the field's response in a reduced basis): 6 s on 4 vCPUs (Intel Xeon).", "Together these used 28 vCPU-seconds."]}}